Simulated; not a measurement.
{"film": "amorphous In–Ga–Zn oxide (In:Ga:Zn = 1:1:4)", "defect": "an oxygen vacancy", "method": "Plane-wave PAW DFT in VASP 6.6.1, with the potentials In_d, Ga_d_GW, Zn, O and H, at 450 eV, in a periodic amorphous cell of about 72 metal atoms, made self-consistent at the one k-point (¼, ¼, ¼). Each run begins with a rough one in PBEsol, which in a charged cell gives a BRMIX warning, as it starts from neutral atoms. Every run is a single point at a structure that r²SCAN relaxed in our DFT code, in a cell that a learned potential had quenched. A defect's structure is a minimum from a search about one site. It needn't be the lowest there, nor its charge the stable one. The cell has one defect for about 100 O, and a uniform background cancels any charge. Its O are matched to the perfect film's by the least movement, which also names any vacant site, and a distance from the defect is from the nearest of that site and its H. The O K edge is the absorption of X-rays by one O's 1s electron, in the dipole approximation, as the mean of three polarisations. The cell is made self-consistent, without spin, with a whole 1s electron or half of one taken from that O and from the cell, in the meta-GGA r²SCAN or LAK. With that density held, the empty levels are found at four special k-points. A line's energy is its level, plus the cost in total energy of the whole hole in the same functional, plus one constant for each method, which puts crystalline ZnO's highest peak at 537.6 eV, the median of seven published spectra, which span 1.1 eV. Lines are Gaussians, 1 eV wide at half height, and there are no vibrations or excitations of a second electron. Everything is for 528 to 548 eV. The edge is where the cross-section first reaches 0.25 Mb, the mean energy is weighted by it, and a peak is a maximum that stands out by 3% of the highest. An initial-state shift is the depth of r²SCAN's 1s level with no hole, less the mean in the perfect cell. For that, the levels of the half of the atoms that lie furthest from the defect are aligned with the perfect cell's. The O is the hydroxyl's, or at a vacancy the one within 4 Å whose level the vacancy changes most, up or down. It's compared with the O at the same site of the perfect film. A film's spectrum would be the mean over all its O. In, Ga and Zn count as bonded to O within 2.65, 2.35 and 2.5 Å, and to H within 2.45, 2.2 and 2.25, and H to O within 1.3.", "film's_making": "The film is modelled by 6 cubic, periodic and stoichiometric cells of 156 atoms, with no surface and no hydrogen of their own. A learned potential cooled each from a melt, at 10 K/ps from 1,900 to 700 K, at no pressure. 2 more of this film's cells were dropped for beginning to crystallise. r²SCAN relaxed the cells to zero pressure, though a cube keeps a shear stress of about 1 GPa, and aged them: it put a vacancy (neutral, and +2) or a proton at each O, or a hydride beside each metal atom, relaxed, undid that and relaxed again, and kept any form that was over 0.04 eV lower with no O–O or metal–metal bond. A wider search can still find lower ones. A sputtered or ALD film isn't made so, and its structure may differ.", "known_errors": "At three sites in r²SCAN with a whole hole, a 3×3×3 mesh in place of the four k-points changed the cross-section by 1% on average, and moved the edge and peaks by at most 0.1 eV, though a faint peak can come or go. No larger cell was tried, and no second code has repeated a spectrum.", "lab_check": "Six measured peaks of crystalline β-Ga₂O₃, In₂O₃ and Mg(OH)₂ were compared with our nearest ones. On the scale that we had fixed beforehand, from the highest peaks of ZnO and MgO, r²SCAN's with a whole hole were 1.0 eV off on average, or 30% of the peaks' spacing, which misses our bar of 15%. That matched different peaks of MgO, so after seeing the spectra we set the scale here on ZnO alone. On it the miss is 0.5 eV (15%) with a whole hole in either functional, which is no fresh test. Half a hole does as well on the oxides, but gives no separate first peak in the hydroxide. The heights weren't checked, and we found no measured spectrum of a film like these or of a defect.", "series": "O K edges: oxygen vacancies in amorphous In–Ga–Zn oxide (In:Ga:Zn = 1:1:4)", "cell": {"name": "cell 1, site 131", "atoms_with_no_defect": "In12 Ga12 Zn48 O84", "side_Å": 12.49, "film's_density_g/cm³": 5.7}, "charge": "0", "metals_about_the_vacant_site_in_the_perfect_film": "Zn4", "atoms_within_4_Å_of_the_defect_or_described_below,_by_their_numbers_in_this_cell,_xyz_in_Å": "the vacant site: 0.00 0.00 0.00; Zn 70: 0.16 0.89 -1.18; Zn 33: -0.90 -1.48 -0.27; Zn 24: -1.40 0.58 1.08; O 113: 0.61 -2.79 -0.62; O 126: 1.51 2.39 -0.73; O 97: 1.43 0.09 -2.63; O 89: -1.20 2.51 1.43; O 149: -1.21 2.24 -1.89; Zn 26: 0.69 2.96 1.01; O 87: -1.18 0.09 3.01; O 143: 1.65 1.72 2.23; O 88: -1.45 -2.63 1.32; Zn 55: 3.00 0.86 1.20; O 108: -3.38 0.40 0.71; O 90: -2.44 -2.07 -1.38; In 10: 1.86 -1.92 -2.33; O 106: 3.51 0.08 -0.48; Zn 64: 2.84 1.37 -1.78; Zn 27: -1.66 3.25 -0.30; Zn 63: 0.59 0.88 3.55; Zn 57: -1.25 -1.83 3.11; O 72: 3.09 -1.03 2.03", "O": "atom 149", "is": "the most changed O within 4 Å", "neighbours_(and_how_many_O_each_metal_has)": "Ga at 1.90 Å (4 O), Zn at 1.94 Å (4 O), Zn at 1.98 Å (3 O), Zn at 2.05 Å (3 O)", "from_the_defect_Å": 3.17, "in_the_perfect_film": "Ga at 1.91 Å (4 O), Zn at 1.93 Å (4 O), Zn at 1.95 Å (4 O), Zn at 2.00 Å (3 O)", "moved_from_there_Å": 0.07, "initial-state_shift_in_r²SCAN_eV": 0.42, "of_which_the_change_from_the_perfect_film_eV": -0.3, "absorption_in_the_perfect_film": {"cross-section_in_Mb_at_every_0.5_eV_from_528_eV": {"r²SCAN, whole hole": "0.00 0.00 0.00 0.00 0.00 0.00 0.00 0.01 0.04 0.11 0.28 0.58 0.90 1.14 1.25 1.09 0.87 0.85 0.92 0.91 0.89 0.94 0.88 0.70 0.62 0.54 0.45 0.41 0.39 0.36 0.32 0.31 0.35 0.41 0.44 0.44 0.39 0.32 0.31 0.31 0.29", "r²SCAN, half a hole": "0.00 0.00 0.00 0.00 0.00 0.00 0.01 0.03 0.08 0.16 0.30 0.48 0.71 0.97 1.07 1.01 1.03 1.13 1.07 1.00 1.06 1.13 1.09 1.03 0.91 0.73 0.62 0.57 0.52 0.43 0.37 0.39 0.47 0.53 0.55 0.51 0.41 0.37 0.36 0.33 0.34", "LAK, whole hole": "0.00 0.00 0.00 0.00 0.00 0.00 0.00 0.01 0.05 0.13 0.33 0.64 0.93 1.13 1.20 1.00 0.80 0.80 0.88 0.86 0.84 0.90 0.84 0.68 0.60 0.52 0.44 0.40 0.38 0.35 0.31 0.29 0.33 0.40 0.43 0.43 0.38 0.32 0.31 0.30 0.28"}, "peaks_in_eV_(and_Mb)": {"r²SCAN, whole hole": "534.9 (1.25), 538.6 (0.94), 545.2 (0.44)", "r²SCAN, half a hole": "534.9 (1.08), 536.6 (1.13), 538.5 (1.13), 545.0 (0.55)", "LAK, whole hole": "534.9 (1.20), 537.1 (0.88), 538.6 (0.90), 545.2 (0.43)"}, "edge_eV": {"r²SCAN, whole hole": 532.93, "r²SCAN, half a hole": 532.84, "LAK, whole hole": 532.83}, "mean_energy_eV": {"r²SCAN, whole hole": 538.8, "r²SCAN, half a hole": 539.15, "LAK, whole hole": 538.76}}, "absorption_with_the_defect": {"cross-section_in_Mb_at_every_0.5_eV_from_528_eV": {"r²SCAN, whole hole": "0.00 0.00 0.00 0.00 0.00 0.00 0.01 0.05 0.11 0.23 0.43 0.75 1.04 1.03 0.91 0.82 0.79 0.87 0.87 0.83 0.89 0.95 0.92 0.78 0.62 0.53 0.51 0.45 0.39 0.39 0.37 0.35 0.36 0.38 0.40 0.37 0.34 0.33 0.33 0.32 0.32", "r²SCAN, half a hole": "0.00 0.00 0.00 0.00 0.00 0.01 0.04 0.08 0.16 0.27 0.42 0.67 0.89 0.91 0.87 0.87 1.01 1.06 0.92 0.89 0.94 1.08 1.19 1.07 0.89 0.79 0.68 0.57 0.53 0.49 0.44 0.43 0.46 0.50 0.47 0.42 0.41 0.39 0.38 0.36 0.36", "LAK, whole hole": "0.00 0.00 0.00 0.00 0.00 0.00 0.02 0.05 0.12 0.26 0.47 0.79 1.02 0.99 0.88 0.78 0.74 0.83 0.81 0.78 0.85 0.91 0.89 0.76 0.61 0.51 0.49 0.43 0.37 0.37 0.36 0.33 0.34 0.37 0.39 0.36 0.33 0.33 0.32 0.32 0.31"}, "peaks_in_eV_(and_Mb)": {"r²SCAN, whole hole": "534.2 (1.07), 536.7 (0.89), 538.6 (0.95), 545.0 (0.40)", "r²SCAN, half a hole": "534.3 (0.92), 536.3 (1.07), 539.0 (1.19), 544.5 (0.50)", "LAK, whole hole": "534.1 (1.04), 536.7 (0.84), 538.6 (0.92), 545.0 (0.39)"}, "edge_eV": {"r²SCAN, whole hole": 532.56, "r²SCAN, half a hole": 532.42, "LAK, whole hole": 532.48}, "mean_energy_eV": {"r²SCAN, whole hole": 538.75, "r²SCAN, half a hole": 539.05, "LAK, whole hole": 538.71}}, "change_from_the_perfect_film_eV": {"edge": {"r²SCAN, whole hole": -0.37, "r²SCAN, half a hole": -0.42, "LAK, whole hole": -0.36}, "mean energy": {"r²SCAN, whole hole": -0.05, "r²SCAN, half a hole": -0.1, "LAK, whole hole": -0.05}}, "run_times": ["r²SCAN ground state, with core levels and field gradients, in VASP, 2 runs (155 to 156 atoms): 591 to 739 s each on 16 vCPUs (AMD EPYC).", "r²SCAN single point with a core hole, and its absorption at that density, in VASP, 2 runs (155 to 156 atoms): 2,290 to 2,386 s each on 16 vCPUs (AMD EPYC, Intel Xeon).", "r²SCAN single point with half a core hole, and its absorption at that density, in VASP, 2 runs (155 to 156 atoms): 2,124 to 2,363 s each on 16 vCPUs (Intel Xeon).", "LAK single point with a core hole, and its absorption at that density, in VASP, 2 runs (155 to 156 atoms): 1,487 to 2,390 s each on 16 vCPUs (AMD EPYC, Intel Xeon).", "LAK ground state, with core levels and field gradients, in VASP, 2 runs (155 to 156 atoms): 535 to 659 s each on 16 vCPUs (AMD EPYC, Intel Xeon)."]}